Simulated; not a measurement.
{"formula": "Hf9Mo4Si", "space_group": "P6_3/mmc", "property": "surface energy and work function", "of": {"face": "(1 0 -1 0)", "terminations": ["half a plane of Hf, with 2 Hf at 0.57 Å beneath it as cut", "half a plane of Hf, with 2 Hf at 0.50 Å and Si at 0.96 Å beneath it as cut"]}, "method": {"name": "r²SCAN on a slab", "program": "dft", "known_error": "In our r²SCAN tests, work functions were 0.2 eV too low on average and up to 0.7 (37 faces of 16 crystals), and five elements' mean surface energies within 21% of measurement; compounds' are untested."}, "notes": ["The surface stress is rough: in our test on one face of a metal, it went from 0.8 to 1.9 N/m with the mesh and the thickness.", "The cut leaves half of one plane on each side, and a face that ends in a whole plane can have very different values.", "The cut breaks 33.5 Hf–Hf (3.23 to 3.51 Å), 9.4 Hf–Si (2.70 to 3.06 Å) and 5.4 Hf–Mo (2.91 Å) bonds per nm², for the two new faces together.", "The slab's two sides differ, so its energy and stress are their means, and any pair of numbers is in the order of the terminations.", "The slab is bare and stoichiometric. A learned potential (PET-OMat) chose its cut and starting positions, from which r²SCAN relaxed it, with its middle held. A reconstruction may have been missed, and no other thickness was tried.", "The values leave out spin–orbit coupling."], "structure": {"cell": {"a": 8.631, "c": 8.659}, "sites": [["Hf", "6h", 0.5379, 0.0758, 0.25], ["Hf", "12k", 0.1976, 0.3952, 0.045], ["Mo", "2a", 0, 0, 0], ["Mo", "6h", 0.8905, 0.781, 0.25], ["Si", "2c", "1/3", "2/3", 0.25]], "relaxed_in": "r²SCAN", "starting_structure": "a calculated one from the Materials Project", "slab": {"atoms": 112, "thickness_A": 14.9, "surface_cell": {"a": 8.66, "b": 17.26, "gamma": 90.0}}}, "values": {"mean_surface_energy_J_per_m2": 2.2, "work_function_eV": [3.45, 3.61], "mean_tensile_surface_stress_averaged_over_directions_N_per_m": 1.3, "outer_atoms_move_out_from_slab_middle_A": [{"Hf": -0.24}, {"Hf": -0.36}]}, "ground_state": {"method": "r²SCAN", "program": "dft", "energy_above_hull_meV_per_atom": 9, "magnetic_order": "none"}, "notes_on_the_results": {"notes": ["Another cut of this face gives 2.18 J/m², as the mean of its two sides."]}, "run_times": {"this_property": ["The learned potential PET-OMat, first guess at the structure, which DFT may not use (28 atoms): 10 s on 4 vCPUs (AMD EPYC).", "The learned potential PET-OMat, screening and relaxations of candidate slabs, 3 runs (at most 112 atoms): from 1.8 min (1 face) to 4.6 min (11 faces) on 16 vCPUs (AMD EPYC), summing to 9.2 min.", "r²SCAN relaxation in a fixed cell, 6 runs (cell with vacuum): from 1.9 min (56 atoms, 25 k-points, 6 steps) to 24 min (112 atoms, 15 k-points, 8 steps) on 16 vCPUs, summing to 50 min.", "r²SCAN single point, 12 runs: from 61 s (28 atoms, 441 k-points) to 10 min (56 atoms, 240 k-points) on 16 vCPUs, summing to 48 min.", "Together these used 28 vCPU-hours.", "These runs were for 6 cuts of its faces together."]}}